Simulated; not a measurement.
{"formula": "ZrS2", "space_group": "P6_3mc", "property": "point defect", "of": {"defect": "Ta on Zr's site"}, "method": {"name": "HSE06 supercell at one k-point, with the atoms held where r²SCAN+rVV10 left them after a search in PBEsol, and corrected for its size", "program": "VASP 6.6.1, with our DFT code for the band gap and the permittivities, and pydefect 0.10.1 for the correction"}, "notes": ["Charges from +1 to −1 were calculated, in a supercell of 54 atoms whose images lie 11.0 Å apart. There, at one mean-value k-point, away from Γ, VASP relaxed nine defect structures with PBEsol, and then, with r²SCAN+rVV10, the best at each charge that the defect held. A relaxation stops, often at its first step in the second functional, once it is predicted to gain under 4 meV more in the first or 8 meV in the second, and that gain is counted. One that runs out of steps may have up to 50 meV left. The size correction (after Kumagai and Oba) uses a static permittivity of 5 to 43 by axis.", "VASP then ran HSE06 on four of the defect's structures and on the perfect cell, with the atoms held. Those are the states that were stable in r²SCAN or might become so, with any other spin that lay lowest in PBEsol but that neither of the two could hold, and the hybrid hasn't tested any other charge. The valence-band top is the perfect cell's highest level, moved by r²SCAN's step from its k-point to the true top, and the gap of 1.8 eV is HSE06's by our DFT code.", "Only the nearest neighbours are listed, so longer bonds may be left out.", "The remaining notes are on the crystal's structure and ground state.", "The gap in r²SCAN+rVV10 is typically 20 to 30% too narrow, by our tests."], "caution": "Some of these results are doubtful; see the notes after them.", "values": {"host_band_gap_eV": 1.78, "stable_charges": [1, 0], "further_charges_may_be_stable": true, "transition_levels": [{"charges": "+1/0", "above_valence_band_eV": 1.37, "below_conduction_band_eV": 0.41}]}, "structure": {"cell": {"a": 3.677, "c": 11.854}, "sites": [["Zr", "2b", "1/3", "2/3", 0], ["S", "2a", 0, 0, 0.1216], ["S", "2b", "1/3", "2/3", 0.3785]], "relaxed_in": "r²SCAN+rVV10", "starting_structure": "a calculated one from the Open Quantum Materials Database"}, "ground_state": {"method": "r²SCAN+rVV10", "program": "our DFT code", "energy_above_hull_meV_per_atom": 0, "magnetic_order": "none"}, "notes_on_the_results": {"notes": ["As the Fermi level rises through the gap, the defect's charge goes from +1 to 0. (+1/0) lies 1.37 eV above the valence-band top and 0.41 eV below the conduction-band bottom. No negative state was found to be stable in the gap (but no starting structure put a second electron into the first one's distortion).", "Counting from the valence-band top, the study from r²SCAN+rVV10's energies, in the same gap, has (+1/0) at 1.25 eV. That study's energy at a charge of 0 isn't plain r²SCAN's, whose self-interaction tends to spread a carrier. The trapped electron's energy is taken from its orbital, as calculated in the same structure without that carrier. Not all of that study's levels are settled.", "At a charge of +1, it has 6 S at 2.44 to 2.50 Å, where Zr had 6 S at 2.57 Å. At a charge of 0, with one unpaired electron and 54% of the atoms' spin on one Ta, it has 6 S at 2.45 to 2.49 Å, where Zr had 6 S at 2.57 Å.", "With self-interaction taken out, the study in r²SCAN traps an electron 0.54 eV from the conduction-band bottom, at a charge of 0. Methods can differ by half an eV or more on such a carrier, even on one structure.", "Where Ta has a partly filled d or f shell, its levels are less sure, since its structures and spins come from semilocal functionals, and a hybrid too can misplace such a shell. At a charge of −1 the extra electrons spread widely from each of the search's usual starting structures that settled in PBEsol, whose conduction band lies too low. So three distorted starting structures were relaxed again at a k-point where that band lies 0.20 eV higher. None gave a settled structure with those electrons localised in the gap. A DX centre isn't ruled out."], "on_the_method": {"known_error": "Twenty donors' levels were 0.13 eV from measured ones on average, but the eight deeper than 0.1 eV were 0.3 off and the worst 1.2."}}, "run_times": {"this_property": ["Our DFT code, r²SCAN single point, 2 runs (6 atoms): 6 s (72 k-points) and 8 s (400 k-points) on 4 vCPUs (AMD EPYC).", "Our DFT code, r²SCAN single point with band energies, 4 runs (6 atoms): from 6 s (72 k-points, bands at 24 k-points) to 9 s (72 k-points, bands at 64 k-points) on 4 vCPUs (AMD EPYC), summing to 30 s.", "Our DFT code, HSE06 single point with band energies (6 atoms, 192 k-points, bands at 1 k-point): 22 s on 16 vCPUs (AMD EPYC).", "Our DFT code, r²SCAN DFPT Γ-point phonons, permittivity and Born charges with their ground state (6 atoms, 192 k-points, 576-point k-mesh for the density and further k-points of its own for the field's response): 22 s on 16 vCPUs (AMD EPYC).", "pydefect, finite-size charge corrections, 17 runs: 2 to 4 s each on 4 vCPUs (AMD EPYC), summing to 51 s.", "Its runs, timed or not, include those on the perfect crystal, and the semilocal search for the defect's structures."]}}